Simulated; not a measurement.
{"formula": "AlSiP", "space_group": "P3m1", "property": "point defect", "of": {"defect": "Ge on P's site", "site": ["P", "1c", "2/3", "1/3", 0.4181]}, "method": {"name": "HSE06 supercell at one k-point, with the atoms held where r²SCAN left them after a search in PBEsol, and corrected for its size", "program": "VASP 6.6.1, with our DFT code for the band gap and the permittivities, our DFT code for the step to the valence-band top, and pydefect 0.10.1 for the correction", "known_error": "Only two deep acceptors' levels were checked, which were 0.06 and 0.13 eV deeper than measured. Any check of this hybrid's levels against measurement, here or in the notes, used r²SCAN's step from the supercell's highest filled level to the valence-band top. None was repeated with the hybrid's own step, which is used here. That step is calculated in our DFT code, and is taken to be the same in VASP."}, "notes": ["Only the nearest neighbours are listed, so longer bonds may be left out.", "The remaining notes are on the crystal's structure and ground state.", "The gap in r²SCAN is typically 20 to 30% too narrow, by our tests."], "values": {"host_band_gap_eV": 1.65, "stable_charges": [0, -1], "transition_levels": [{"charges": "0/-1", "above_valence_band_eV": 0.4, "below_conduction_band_eV": 1.26}]}, "structure": {"cell": {"a": 3.865, "c": 9.527}, "sites": [["Al", "1a", 0, 0, 0], ["Al", "1b", "1/3", "2/3", 0.3331], ["Si", "1a", 0, 0, 0.7401], ["Si", "1c", "2/3", "1/3", 0.6586], ["P", "1b", "1/3", "2/3", 0.0863], ["P", "1c", "2/3", "1/3", 0.4181]], "relaxed_in": "r²SCAN", "starting_structure": "a calculated one from the Alexandria database"}, "ground_state": {"method": "r²SCAN", "program": "our DFT code", "energy_above_hull_meV_per_atom": 58, "magnetic_order": "none"}, "notes_on_the_results": {"notes": ["Charges from +1 to −1 were calculated, in a supercell of 54 atoms whose images lie 11.6 Å apart. There, at one mean-value k-point, away from Γ, VASP relaxed ten defect structures with PBEsol, and then, with r²SCAN, the best at each charge that the defect held. A relaxation stops, often at its first step in the second functional, once it is predicted to gain under 4 meV more in the first or 8 meV in the second, and that gain is counted. One that runs out of steps may have up to 50 meV left. The size correction (after Kumagai and Oba) uses a static permittivity of 10.3 to 10.5 by axis. Of two sites it is on the one that is lowest at a charge of −1, by 0.28 eV in PBEsol. Its other charges were started only there, and on another site its levels may differ.", "VASP then ran HSE06 on three of the defect's structures and on the perfect cell, with the atoms held. Those are the states that were stable in r²SCAN or might become so, and the hybrid hasn't tested any other charge. The valence-band top is the perfect cell's highest level, moved by HSE06's own step from its k-point to the true top, and the gap of 1.7 eV is HSE06's by our DFT code. The step from the perfect cell's highest filled level to the valence-band top is 0.24 eV, by two HSE06 runs in our DFT code on r²SCAN's structures: the perfect supercell at its one k-point, and the crystal's own cell on a k-mesh. Having only one k-point shifts that level, usually downwards through the exact exchange, and counting the step from it cancels that error.", "As the Fermi level rises through the gap, the defect's charge goes from 0 to −1. (0/−1) lies 0.40 eV above the valence-band top and 1.26 eV below the conduction-band bottom. No positive state was found to be stable in the gap (though the crossing (+1/0) lies only 0.11 eV inside the valence band).", "Counting from the valence-band top, the study from r²SCAN's energies, in the same gap, has (0/−1) at 0.57 eV.", "At a charge of −1, it has 1 Si at 2.35 Å and 3 Al at 2.40 Å, where P had 1 Si at 2.29 Å and 3 Al at 2.37 Å. At a charge of 0, with one unpaired electron, it has 1 Si at 2.34 Å and 3 Al at 2.41 to 2.45 Å, where P had 1 Si at 2.29 Å and 3 Al at 2.37 Å."]}, "run_times": {"this_property": ["Our DFT code, r²SCAN single point (6 atoms, 72 k-points): 5 s on 4 vCPUs (AMD EPYC).", "Our DFT code, HSE06 single point with band energies (6 atoms, 144 k-points, bands at 1 k-point): 23 s on 16 vCPUs (AMD EPYC).", "Our DFT code, r²SCAN single point with band energies (6 atoms, 144 k-points, bands at 4 k-points): 4 s on 4 vCPUs (AMD EPYC).", "Our DFT code, r²SCAN DFPT Γ-point phonons, permittivity and Born charges with their ground state (6 atoms, 144 k-points, 576-point k-mesh for the density and further k-points of its own for the field's response): 17 s on 16 vCPUs (AMD EPYC).", "pydefect, finite-size charge corrections, 13 runs: 2 to 3 s each on 4 vCPUs (AMD EPYC), summing to 30 s.", "Our DFT code, HSE06 single point of the perfect supercell for the step to the valence-band top (54 atoms, 1 k-point): 24 s on 16 vCPUs (Intel Xeon).", "Our DFT code, HSE06 single point with band edges for the step to the valence-band top (6 atoms, 192 k-points): 21 s on 16 vCPUs (Intel Xeon).", "Its runs, timed or not, include those on the perfect crystal, and the semilocal search for the defect's structures."]}}